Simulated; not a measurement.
{"formula": "YPt2B", "space_group": "P6_222", "property": "surface energy and work function", "of": {"face": "(0 0 0 1)", "terminations": ["half a plane of B, with YPt2 at 1.33 Å beneath it as cut", "half a plane of B, with YPt2 at 1.33 Å beneath it as cut"]}, "method": {"name": "r²SCAN on a slab", "program": "dft", "known_error": "In our r²SCAN tests, work functions were 0.2 eV too low on average and up to 0.7 (37 faces of 16 crystals), and five elements' mean surface energies within 21% of measurement; compounds' are untested."}, "notes": ["The surface stress is rough: in our test on one face of a metal, it went from 0.8 to 1.9 N/m with the mesh and the thickness.", "The cut leaves half of one plane on each side, and a face that ends in a whole plane can have very different values.", "The cut breaks 16.3 Y–Pt (3.10 Å), 8.2 Pt–B (2.08 Å), 8.2 Pt–Pt (3.00 Å) and 8.2 Y–B (2.97 Å) bonds per nm², for the two new faces together.", "The slab's two sides end in the same planes, but their atoms may lie differently, so its energy and stress are their means, and any pair of numbers has one for each.", "The slab is bare and stoichiometric. A learned potential (PET-OMat) chose its cut and starting positions, from which r²SCAN relaxed it, with its middle held. A reconstruction may have been missed, and no other thickness was tried.", "The values leave out spin–orbit coupling."], "structure": {"cell": {"a": 5.322, "c": 7.963}, "sites": [["Y", "3c", 0.5, 0, 0], ["Pt", "6i", 0.1525, 0.305, 0], ["B", "3d", 0.5, 0, 0.5]], "relaxed_in": "r²SCAN", "starting_structure": "a calculated one from the Materials Project", "slab": {"atoms": 48, "thickness_A": 15.9, "surface_cell": {"a": 5.32, "b": 9.22, "gamma": 90.0}}}, "values": {"mean_surface_energy_J_per_m2": 1.83, "work_function_eV": [4.32, 4.36], "mean_tensile_surface_stress_averaged_over_directions_N_per_m": 0.8, "outer_atoms_move_out_from_slab_middle_A": [{"B": -0.45}, {"B": -0.47}]}, "ground_state": {"method": "r²SCAN", "program": "dft", "energy_above_hull_meV_per_atom": 0, "magnetic_order": "none"}, "notes_on_the_results": {"notes": ["Another cut of this face gives 1.86 J/m², as the mean of its two sides."]}, "run_times": {"this_property": ["The learned potential PET-OMat, first guess at the structure, which DFT may not use (12 atoms): 8 s on 4 vCPUs (AMD EPYC).", "The learned potential PET-OMat, screening and relaxations of candidate slabs, 4 runs (at most 112 atoms): from 44 s (1 face) to 2.4 min (13 faces) on 16 vCPUs, summing to 5.8 min.", "r²SCAN relaxation in a fixed cell, 5 runs (cell with vacuum): from 66 s (36 atoms, 28 k-points, 5 steps) to 2.7 min (72 atoms, 16 k-points, 7 steps) on 16 vCPUs, summing to 9.7 min.", "r²SCAN single point, 7 runs: from 21 s (12 atoms, 1,089 k-points) to 7.9 min (72 atoms, 42 k-points, cell with vacuum) on 16 vCPUs, summing to 20 min.", "r²SCAN single point (12 atoms, 1,122 k-points): 5.2 min on 4 vCPUs (Intel Xeon Platinum 8488C).", "r²SCAN relaxation in a fixed cell, 2 runs (cell with vacuum, 5 steps): 82 s (48 atoms, 28 k-points) and 3.5 min (72 atoms, 14 k-points) on 16 vCPUs (AMD EPYC).", "r²SCAN single point, 2 runs: 7 s (72 atoms, 33 k-points, cell with vacuum) and 8 s (24 atoms, 561 k-points) on one H100 GPU.", "r²SCAN single point, 3 runs: from 3.6 min (48 atoms, 66 k-points, cell with vacuum) to 6.2 min (24 atoms, 594 k-points) on 4 vCPUs, summing to 14 min.", "r²SCAN single point (12 atoms, 1,155 k-points): 71 s on 16 vCPUs (Intel Xeon).", "Together these used 12 vCPU-hours and 15 s of an H100.", "These runs were for 7 cuts of its faces together."]}}